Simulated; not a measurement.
{"series": "On fluorides and fluorinated surfaces, SiF₂Cl₂ hands one Cl to a metal atom, and leaves with one of the surface's halogen atoms", "what_changes": "the surface", "about": "These values are gathered from the members' own records, and the series may have further members that aren't given here. A pair of members is compared in the methods that have both. The methods disagree on it if two put it in opposite orders, each by more than any stated margin, and it's otherwise too close to tell if one is within that margin. Signs are counted likewise. A percentage is null where the mean size is within the margin. Agreement between methods doesn't show that they're right.", "quantities": [{"quantity": "the barrier from the lowest earlier minimum on the surface to the saddle, in eV", "methods_and_checks": [{"for": ["LaF₃(0001)", "LiF(100)", "fluorinated monoclinic HfO₂(-111), with 18.3 F per nm²", "fluorinated wurtzite ZnO(10-10), with 11.9 F per nm²", "α-AlF₃(01-12) with one added AlF₃ unit"], "about": "A model of a step in thermal atomic layer etching. Materials and reagents are varied systematically, so this pair needn't be a known or workable etch. A star marks what is bound to the surface. Each gas is the one written molecule, though some would condense or form dimers, as those of Al and Ga do strongly. Plane-wave PAW DFT on slabs in the DFT code, with no zero-point terms. A learned potential proposed the structures, r²SCAN+rVV10 converged them, and any other method is a single point on those. This sort missed our check against the temperatures at which chlorosilanes begin to exchange Cl for F on fluoride powders, which tests only an order. Over 14 cases, the path's highest point over the free reagent in r²SCAN+rVV10 put 16 of 22 like pairs (73%) in the measured order, where the mark was 75% and chance gives 50%. No other reagent or sort of surface was tested. Si(CH₃)₄, which doesn't react, lay above SiCl₄ on 5 of the 5 fluorides that have both values, where the mark was 5 of 6. No single step's measured barrier was found. RPBE has no dispersion term, so can put a state that dispersion binds, as it does a large adsorbed molecule, far too high. The methods' agreement is therefore also counted without it. A search with twice the effort and another seed led DFT to a highest saddle or a product over 0.1 eV lower in 8 of 28 repeated cases (by up to 1.19 eV), and to another sort of outcome in 3. On bare oxides alone, it found a lower one in 4 of 7. "}, {"for": ["α-cristobalite SiO₂(101) with 4.9 F per nm²"], "about": "A model of a step in thermal atomic layer etching. Materials and reagents are varied systematically, so this pair needn't be a known or workable etch. A star marks what is bound to the surface. Each gas is the one written molecule, though some would condense or form dimers, as those of Al and Ga do strongly. Plane-wave PAW DFT on slabs in the DFT code, with no zero-point terms. A learned potential proposed the structures, r²SCAN+rVV10 converged them, and any other method is a single point on those. This sort missed our check against the temperatures at which chlorosilanes begin to exchange Cl for F on fluoride powders, which tests only an order. Over 14 cases, the path's highest point over the free reagent in r²SCAN+rVV10 put 16 of 22 like pairs (73%) in the measured order, where the mark was 75% and chance gives 50%. No other reagent or sort of surface was tested. Si(CH₃)₄, which doesn't react, lay above SiCl₄ on 5 of the 5 fluorides that have both values, where the mark was 5 of 6. No single step's measured barrier was found. RPBE has no dispersion term, so can put a state that dispersion binds, as it does a large adsorbed molecule, far too high. The methods' agreement is therefore also counted without it. A value “on a cluster” is a hybrid's on the slab, corrected to the named method on a cluster that is cut from it, and so isn't independent of that hybrid's. A search with twice the effort and another seed led DFT to a highest saddle or a product over 0.1 eV lower in 8 of 28 repeated cases (by up to 1.19 eV), and to another sort of outcome in 3. On bare oxides alone, it found a lower one in 4 of 7. "}], "members": [{"member": "LaF₃(0001)", "note": "F* + SiF₂Cl₂ → Cl* + SiF₃Cl. Si goes to a bridging F of the same La atom. The Si–F bond is already made at the path's start, so its saddle is only a later part's, and an earlier one may lie higher. Its own record lists a doubt.", "r²SCAN+rVV10": 0.47, "HSE06-D3(BJ)": 0.4, "rev-vdW-DF2": 0.4, "RPBE": 0.16, "ωB97M-V": 0.46}, {"member": "LiF(100)", "note": "F* + SiF₂Cl₂ → Cl* + SiF₃Cl. Si goes to a bridging F that isn't bonded to that Li atom. In r²SCAN+rVV10 another proposed path, which wasn't followed, has a saddle 0.6 eV lower. Its own record lists a doubt.", "r²SCAN+rVV10": 0.76, "HSE06-D3(BJ)": 0.71, "rev-vdW-DF2": 0.88, "RPBE": 1.21, "ωB97M-V": 0.79}, {"member": "fluorinated monoclinic HfO₂(-111), with 18.3 F per nm²", "note": "F* + SiF₂Cl₂ → Cl* + SiF₃Cl. Si goes to a terminal F of the same Hf atom. In r²SCAN+rVV10 this path's own products lie 0.2 eV above the saddle. It's on the prepared surface, which can rebuild to a lower form. Its own record lists a doubt. It counts from the gas bound at another site.", "r²SCAN+rVV10": 1.08, "HSE06-D3(BJ)": 1.1, "rev-vdW-DF2": 1.05, "RPBE": 1.21, "ωB97M-V": 1.08}, {"member": "fluorinated wurtzite ZnO(10-10), with 11.9 F per nm²", "note": "F* + SiF₂Cl₂ → Cl* + SiF₃Cl. Si goes to a bridging F of the same Zn atom. It's on the prepared surface, which can rebuild to a lower form.", "r²SCAN+rVV10": 0.39, "HSE06-D3(BJ)": 0.43, "rev-vdW-DF2": 0.46, "RPBE": 0.71, "ωB97M-V": 0.42}, {"member": "α-AlF₃(01-12) with one added AlF₃ unit", "note": "F* + SiF₂Cl₂ → Cl* + SiF₃Cl. Si goes to a bridging F of the same Al atom. In r²SCAN+rVV10 this path's own products lie 0.4 eV above the saddle. No path was converged up to one of its minima, so a higher saddle may lie there. Its own record lists a doubt. It counts from the gas bound at another site. ", "r²SCAN+rVV10": 1.46, "HSE06-D3(BJ)": 1.49, "rev-vdW-DF2": 1.37, "RPBE": 1.47, "ωB97M-V": 1.46}, {"member": "α-cristobalite SiO₂(101) with 4.9 F per nm²", "note": "F* + SiF₂Cl₂ → Cl* + SiF₃Cl. Si goes to a terminal F of the same Si atom.", "r²SCAN+rVV10": 1.97, "CCSD(T) on a cluster": 2.19, "HSE06-D3(BJ)": 2.03, "rev-vdW-DF2": 1.92, "RPBE": 2.23, "ωB97M-V": 2.0}], "agreement": {"margin": 0.03, "all methods but RPBE and CCSD(T) on a cluster": {"on_each_member's_sign": {"agree": 6, "disagree": 0}, "on_each_pair's_order": {"agree": 14, "disagree": 1}}, "all methods": {"on_each_member's_sign": {"agree": 6, "disagree": 0}, "on_each_pair's_order": {"agree": 13, "disagree": 1, "too_close_to_tell": 1}}, "HSE06-D3(BJ) against r²SCAN+rVV10": {"on_each_member's_sign": {"agree": 6, "disagree": 0}, "on_each_pair's_order": {"agree": 14, "disagree": 0, "too_close_to_tell": 1}, "mean_difference": 0.005, "mean_absolute_difference_as_percent_of_the_mean_size": 4.4, "mean_absolute_difference_in_changes_between_members_as_percent_of_their_mean_size": 8.3}, "rev-vdW-DF2 against r²SCAN+rVV10": {"on_each_member's_sign": {"agree": 6, "disagree": 0}, "on_each_pair's_order": {"agree": 14, "disagree": 1}, "mean_difference": -0.00833, "mean_absolute_difference_as_percent_of_the_mean_size": 7.0, "mean_absolute_difference_in_changes_between_members_as_percent_of_their_mean_size": 13.3}, "ωB97M-V against r²SCAN+rVV10": {"on_each_member's_sign": {"agree": 6, "disagree": 0}, "on_each_pair's_order": {"agree": 15, "disagree": 0}, "mean_difference": 0.0133, "mean_absolute_difference_as_percent_of_the_mean_size": 1.6, "mean_absolute_difference_in_changes_between_members_as_percent_of_their_mean_size": 2.9}, "RPBE against r²SCAN+rVV10": {"on_each_member's_sign": {"agree": 6, "disagree": 0}, "on_each_pair's_order": {"agree": 13, "disagree": 1, "too_close_to_tell": 1}, "mean_difference": 0.143, "mean_absolute_difference_as_percent_of_the_mean_size": 24.1, "mean_absolute_difference_in_changes_between_members_as_percent_of_their_mean_size": 43.4}}}, {"quantity": "the largest rise on the whole way from the reactants to the products, any desorption included, in eV", "methods_and_checks": [{"for": ["LaF₃(0001)", "LiF(100)", "fluorinated monoclinic HfO₂(-111), with 18.3 F per nm²", "fluorinated wurtzite ZnO(10-10), with 11.9 F per nm²", "α-AlF₃(01-12) with one added AlF₃ unit"], "about": "A model of a step in thermal atomic layer etching. Materials and reagents are varied systematically, so this pair needn't be a known or workable etch. A star marks what is bound to the surface. Each gas is the one written molecule, though some would condense or form dimers, as those of Al and Ga do strongly. Plane-wave PAW DFT on slabs in the DFT code, with no zero-point terms. A learned potential proposed the structures, r²SCAN+rVV10 converged them, and any other method is a single point on those. This sort missed our check against the temperatures at which chlorosilanes begin to exchange Cl for F on fluoride powders, which tests only an order. Over 14 cases, the path's highest point over the free reagent in r²SCAN+rVV10 put 16 of 22 like pairs (73%) in the measured order, where the mark was 75% and chance gives 50%. No other reagent or sort of surface was tested. Si(CH₃)₄, which doesn't react, lay above SiCl₄ on 5 of the 5 fluorides that have both values, where the mark was 5 of 6. No single step's measured barrier was found. RPBE has no dispersion term, so can put a state that dispersion binds, as it does a large adsorbed molecule, far too high. The methods' agreement is therefore also counted without it. A search with twice the effort and another seed led DFT to a highest saddle or a product over 0.1 eV lower in 8 of 28 repeated cases (by up to 1.19 eV), and to another sort of outcome in 3. On bare oxides alone, it found a lower one in 4 of 7. "}, {"for": ["α-cristobalite SiO₂(101) with 4.9 F per nm²"], "about": "A model of a step in thermal atomic layer etching. Materials and reagents are varied systematically, so this pair needn't be a known or workable etch. A star marks what is bound to the surface. Each gas is the one written molecule, though some would condense or form dimers, as those of Al and Ga do strongly. Plane-wave PAW DFT on slabs in the DFT code, with no zero-point terms. A learned potential proposed the structures, r²SCAN+rVV10 converged them, and any other method is a single point on those. This sort missed our check against the temperatures at which chlorosilanes begin to exchange Cl for F on fluoride powders, which tests only an order. Over 14 cases, the path's highest point over the free reagent in r²SCAN+rVV10 put 16 of 22 like pairs (73%) in the measured order, where the mark was 75% and chance gives 50%. No other reagent or sort of surface was tested. Si(CH₃)₄, which doesn't react, lay above SiCl₄ on 5 of the 5 fluorides that have both values, where the mark was 5 of 6. No single step's measured barrier was found. RPBE has no dispersion term, so can put a state that dispersion binds, as it does a large adsorbed molecule, far too high. The methods' agreement is therefore also counted without it. A value “on a cluster” is a hybrid's on the slab, corrected to the named method on a cluster that is cut from it, and so isn't independent of that hybrid's. A search with twice the effort and another seed led DFT to a highest saddle or a product over 0.1 eV lower in 8 of 28 repeated cases (by up to 1.19 eV), and to another sort of outcome in 3. On bare oxides alone, it found a lower one in 4 of 7. "}], "members": [{"member": "LaF₃(0001)", "note": "F* + SiF₂Cl₂ → Cl* + SiF₃Cl. Si goes to a bridging F of the same La atom. The Si–F bond is already made at the path's start, so its saddle is only a later part's, and an earlier one may lie higher. In r²SCAN+rVV10 it is the leaving molecule's desorption (with any later settling of the surface), after the exchange, from the most strongly bound state that a separate search found, into which no path was calculated. Along the path alone it's 0.55 eV. Its own record lists a doubt.", "r²SCAN+rVV10": 0.86, "HSE06-D3(BJ)": 0.84, "rev-vdW-DF2": 0.58, "RPBE": 0.58, "ωB97M-V": 0.86}, {"member": "LiF(100)", "note": "F* + SiF₂Cl₂ → Cl* + SiF₃Cl. Si goes to a bridging F that isn't bonded to that Li atom. In r²SCAN+rVV10 another proposed path, which wasn't followed, has a saddle 0.6 eV lower. Its own record lists a doubt.", "r²SCAN+rVV10": 0.76, "HSE06-D3(BJ)": 0.71, "rev-vdW-DF2": 0.88, "RPBE": 1.44, "ωB97M-V": 0.79}, {"member": "fluorinated monoclinic HfO₂(-111), with 18.3 F per nm²", "note": "F* + SiF₂Cl₂ → Cl* + SiF₃Cl. Si goes to a terminal F of the same Hf atom. In r²SCAN+rVV10 this path's own products lie 0.2 eV above the saddle. It's on the prepared surface, which can rebuild to a lower form. Its path ends far above the lowest product."}, {"member": "fluorinated wurtzite ZnO(10-10), with 11.9 F per nm²", "note": "No reliable value was found."}, {"member": "α-AlF₃(01-12) with one added AlF₃ unit", "note": "F* + SiF₂Cl₂ → Cl* + SiF₃Cl. Si goes to a bridging F of the same Al atom. In r²SCAN+rVV10 this path's own products lie 0.4 eV above the saddle. No path was converged up to one of its minima, so a higher saddle may lie there. Its path ends far above the lowest product."}, {"member": "α-cristobalite SiO₂(101) with 4.9 F per nm²", "note": "F* + SiF₂Cl₂ → Cl* + SiF₃Cl. Si goes to a terminal F of the same Si atom.", "r²SCAN+rVV10": 1.97, "CCSD(T) on a cluster": 2.19, "HSE06-D3(BJ)": 2.03, "rev-vdW-DF2": 1.92, "RPBE": 2.43, "ωB97M-V": 2.0}], "agreement": {"margin": 0.03, "all methods but RPBE and CCSD(T) on a cluster": {"on_each_member's_sign": {"agree": 3, "disagree": 0}, "on_each_pair's_order": {"agree": 2, "disagree": 1}}, "all methods": {"on_each_member's_sign": {"agree": 3, "disagree": 0}, "on_each_pair's_order": {"agree": 2, "disagree": 1}}, "HSE06-D3(BJ) against r²SCAN+rVV10": {"on_each_member's_sign": {"agree": 3, "disagree": 0}, "on_each_pair's_order": {"agree": 3, "disagree": 0}, "mean_difference": -0.00333, "mean_absolute_difference_as_percent_of_the_mean_size": 3.6, "mean_absolute_difference_in_changes_between_members_as_percent_of_their_mean_size": 9.1}, "rev-vdW-DF2 against r²SCAN+rVV10": {"on_each_member's_sign": {"agree": 3, "disagree": 0}, "on_each_pair's_order": {"agree": 2, "disagree": 1}, "mean_difference": -0.07, "mean_absolute_difference_as_percent_of_the_mean_size": 12.5, "mean_absolute_difference_in_changes_between_members_as_percent_of_their_mean_size": 33.1}, "ωB97M-V against r²SCAN+rVV10": {"on_each_member's_sign": {"agree": 3, "disagree": 0}, "on_each_pair's_order": {"agree": 3, "disagree": 0}, "mean_difference": 0.02, "mean_absolute_difference_as_percent_of_the_mean_size": 1.7, "mean_absolute_difference_in_changes_between_members_as_percent_of_their_mean_size": 2.5}, "RPBE against r²SCAN+rVV10": {"on_each_member's_sign": {"agree": 3, "disagree": 0}, "on_each_pair's_order": {"agree": 2, "disagree": 1}, "mean_difference": 0.287, "mean_absolute_difference_as_percent_of_the_mean_size": 39.6, "mean_absolute_difference_in_changes_between_members_as_percent_of_their_mean_size": 79.3}}}, {"quantity": "the saddle's energy from the gas, in eV", "methods_and_checks": [{"for": ["LaF₃(0001)", "LiF(100)", "fluorinated monoclinic HfO₂(-111), with 18.3 F per nm²", "fluorinated wurtzite ZnO(10-10), with 11.9 F per nm²", "α-AlF₃(01-12) with one added AlF₃ unit"], "about": "A model of a step in thermal atomic layer etching. Materials and reagents are varied systematically, so this pair needn't be a known or workable etch. A star marks what is bound to the surface. Each gas is the one written molecule, though some would condense or form dimers, as those of Al and Ga do strongly. Plane-wave PAW DFT on slabs in the DFT code, with no zero-point terms. A learned potential proposed the structures, r²SCAN+rVV10 converged them, and any other method is a single point on those. This sort missed our check against the temperatures at which chlorosilanes begin to exchange Cl for F on fluoride powders, which tests only an order. Over 14 cases, the path's highest point over the free reagent in r²SCAN+rVV10 put 16 of 22 like pairs (73%) in the measured order, where the mark was 75% and chance gives 50%. No other reagent or sort of surface was tested. Si(CH₃)₄, which doesn't react, lay above SiCl₄ on 5 of the 5 fluorides that have both values, where the mark was 5 of 6. No single step's measured barrier was found. RPBE has no dispersion term, so can put a state that dispersion binds, as it does a large adsorbed molecule, far too high. The methods' agreement is therefore also counted without it. A search with twice the effort and another seed led DFT to a highest saddle or a product over 0.1 eV lower in 8 of 28 repeated cases (by up to 1.19 eV), and to another sort of outcome in 3. On bare oxides alone, it found a lower one in 4 of 7. "}, {"for": ["α-cristobalite SiO₂(101) with 4.9 F per nm²"], "about": "A model of a step in thermal atomic layer etching. Materials and reagents are varied systematically, so this pair needn't be a known or workable etch. A star marks what is bound to the surface. Each gas is the one written molecule, though some would condense or form dimers, as those of Al and Ga do strongly. Plane-wave PAW DFT on slabs in the DFT code, with no zero-point terms. A learned potential proposed the structures, r²SCAN+rVV10 converged them, and any other method is a single point on those. This sort missed our check against the temperatures at which chlorosilanes begin to exchange Cl for F on fluoride powders, which tests only an order. Over 14 cases, the path's highest point over the free reagent in r²SCAN+rVV10 put 16 of 22 like pairs (73%) in the measured order, where the mark was 75% and chance gives 50%. No other reagent or sort of surface was tested. Si(CH₃)₄, which doesn't react, lay above SiCl₄ on 5 of the 5 fluorides that have both values, where the mark was 5 of 6. No single step's measured barrier was found. RPBE has no dispersion term, so can put a state that dispersion binds, as it does a large adsorbed molecule, far too high. The methods' agreement is therefore also counted without it. A value “on a cluster” is a hybrid's on the slab, corrected to the named method on a cluster that is cut from it, and so isn't independent of that hybrid's. A search with twice the effort and another seed led DFT to a highest saddle or a product over 0.1 eV lower in 8 of 28 repeated cases (by up to 1.19 eV), and to another sort of outcome in 3. On bare oxides alone, it found a lower one in 4 of 7. "}], "members": [{"member": "LaF₃(0001)", "note": "F* + SiF₂Cl₂ → Cl* + SiF₃Cl. Si goes to a bridging F of the same La atom. The Si–F bond is already made at the path's start, so its saddle is only a later part's, and an earlier one may lie higher. Its own record lists a doubt.", "r²SCAN+rVV10": -0.44, "HSE06-D3(BJ)": -0.53, "rev-vdW-DF2": -0.23, "RPBE": 0.58, "ωB97M-V": -0.46}, {"member": "LiF(100)", "note": "F* + SiF₂Cl₂ → Cl* + SiF₃Cl. Si goes to a bridging F that isn't bonded to that Li atom. In r²SCAN+rVV10 another proposed path, which wasn't followed, has a saddle 0.6 eV lower. Its own record lists a doubt.", "r²SCAN+rVV10": 0.32, "HSE06-D3(BJ)": 0.16, "rev-vdW-DF2": 0.6, "RPBE": 1.44, "ωB97M-V": 0.38}, {"member": "fluorinated monoclinic HfO₂(-111), with 18.3 F per nm²", "note": "F* + SiF₂Cl₂ → Cl* + SiF₃Cl. Si goes to a terminal F of the same Hf atom. In r²SCAN+rVV10 this path's own products lie 0.2 eV above the saddle. It's on the prepared surface, which can rebuild to a lower form. Its own record lists a doubt.", "r²SCAN+rVV10": 0.53, "HSE06-D3(BJ)": 0.51, "rev-vdW-DF2": 0.7, "RPBE": 1.7, "ωB97M-V": 0.49}, {"member": "fluorinated wurtzite ZnO(10-10), with 11.9 F per nm²", "note": "F* + SiF₂Cl₂ → Cl* + SiF₃Cl. Si goes to a bridging F of the same Zn atom. It's on the prepared surface, which can rebuild to a lower form.", "r²SCAN+rVV10": -0.11, "HSE06-D3(BJ)": -0.04, "rev-vdW-DF2": 0.14, "RPBE": 1.05, "ωB97M-V": -0.05}, {"member": "α-AlF₃(01-12) with one added AlF₃ unit", "note": "F* + SiF₂Cl₂ → Cl* + SiF₃Cl. Si goes to a bridging F of the same Al atom. In r²SCAN+rVV10 this path's own products lie 0.4 eV above the saddle. No path was converged up to one of its minima, so a higher saddle may lie there. Its own record lists a doubt. ", "r²SCAN+rVV10": 0.34, "HSE06-D3(BJ)": 0.48, "rev-vdW-DF2": 0.49, "RPBE": 1.4, "ωB97M-V": 0.38}, {"member": "α-cristobalite SiO₂(101) with 4.9 F per nm²", "note": "F* + SiF₂Cl₂ → Cl* + SiF₃Cl. Si goes to a terminal F of the same Si atom.", "r²SCAN+rVV10": 1.61, "CCSD(T) on a cluster": 1.85, "HSE06-D3(BJ)": 1.65, "rev-vdW-DF2": 1.64, "RPBE": 2.43, "ωB97M-V": 1.64}], "agreement": {"margin": 0.03, "all methods but RPBE and CCSD(T) on a cluster": {"on_each_member's_sign": {"agree": 5, "disagree": 1}, "on_each_pair's_order": {"agree": 13, "disagree": 1, "too_close_to_tell": 1}}, "all methods": {"on_each_member's_sign": {"agree": 4, "disagree": 2}, "on_each_pair's_order": {"agree": 13, "disagree": 1, "too_close_to_tell": 1}}, "HSE06-D3(BJ) against r²SCAN+rVV10": {"on_each_member's_sign": {"agree": 6, "disagree": 0}, "on_each_pair's_order": {"agree": 13, "disagree": 0, "too_close_to_tell": 2}, "mean_difference": -0.00333, "mean_absolute_difference_as_percent_of_the_mean_size": 15.5, "mean_absolute_difference_in_changes_between_members_as_percent_of_their_mean_size": 16.7}, "rev-vdW-DF2 against r²SCAN+rVV10": {"on_each_member's_sign": {"agree": 5, "disagree": 1}, "on_each_pair's_order": {"agree": 14, "disagree": 0, "too_close_to_tell": 1}, "mean_difference": 0.182, "mean_absolute_difference_as_percent_of_the_mean_size": 32.5, "mean_absolute_difference_in_changes_between_members_as_percent_of_their_mean_size": 13.0}, "ωB97M-V against r²SCAN+rVV10": {"on_each_member's_sign": {"agree": 6, "disagree": 0}, "on_each_pair's_order": {"agree": 14, "disagree": 0, "too_close_to_tell": 1}, "mean_difference": 0.0217, "mean_absolute_difference_as_percent_of_the_mean_size": 7.5, "mean_absolute_difference_in_changes_between_members_as_percent_of_their_mean_size": 6.2}, "RPBE against r²SCAN+rVV10": {"on_each_member's_sign": {"agree": 4, "disagree": 2}, "on_each_pair's_order": {"agree": 14, "disagree": 0, "too_close_to_tell": 1}, "mean_difference": 1.06, "mean_absolute_difference_as_percent_of_the_mean_size": 189.6, "mean_absolute_difference_in_changes_between_members_as_percent_of_their_mean_size": 18.3}}}, {"quantity": "the adsorption energy, in eV", "methods_and_checks": [{"for": ["LaF₃(0001)", "LiF(100)", "fluorinated monoclinic HfO₂(-111), with 18.3 F per nm²", "fluorinated wurtzite ZnO(10-10), with 11.9 F per nm²", "α-AlF₃(01-12) with one added AlF₃ unit"], "about": "A model of a step in thermal atomic layer etching. Materials and reagents are varied systematically, so this pair needn't be a known or workable etch. A star marks what is bound to the surface. Each gas is the one written molecule, though some would condense or form dimers, as those of Al and Ga do strongly. Plane-wave PAW DFT on slabs in the DFT code, with no zero-point terms. A learned potential proposed the structures, r²SCAN+rVV10 converged them, and any other method is a single point on those. This sort missed our check against the temperatures at which chlorosilanes begin to exchange Cl for F on fluoride powders, which tests only an order. Over 14 cases, the path's highest point over the free reagent in r²SCAN+rVV10 put 16 of 22 like pairs (73%) in the measured order, where the mark was 75% and chance gives 50%. No other reagent or sort of surface was tested. Si(CH₃)₄, which doesn't react, lay above SiCl₄ on 5 of the 5 fluorides that have both values, where the mark was 5 of 6. No single step's measured barrier was found. RPBE has no dispersion term, so can put a state that dispersion binds, as it does a large adsorbed molecule, far too high. The methods' agreement is therefore also counted without it. A search with twice the effort and another seed led DFT to a highest saddle or a product over 0.1 eV lower in 8 of 28 repeated cases (by up to 1.19 eV), and to another sort of outcome in 3. On bare oxides alone, it found a lower one in 4 of 7. "}, {"for": ["α-cristobalite SiO₂(101) with 4.9 F per nm²"], "about": "A model of a step in thermal atomic layer etching. Materials and reagents are varied systematically, so this pair needn't be a known or workable etch. A star marks what is bound to the surface. Each gas is the one written molecule, though some would condense or form dimers, as those of Al and Ga do strongly. Plane-wave PAW DFT on slabs in the DFT code, with no zero-point terms. A learned potential proposed the structures, r²SCAN+rVV10 converged them, and any other method is a single point on those. This sort missed our check against the temperatures at which chlorosilanes begin to exchange Cl for F on fluoride powders, which tests only an order. Over 14 cases, the path's highest point over the free reagent in r²SCAN+rVV10 put 16 of 22 like pairs (73%) in the measured order, where the mark was 75% and chance gives 50%. No other reagent or sort of surface was tested. Si(CH₃)₄, which doesn't react, lay above SiCl₄ on 5 of the 5 fluorides that have both values, where the mark was 5 of 6. No single step's measured barrier was found. RPBE has no dispersion term, so can put a state that dispersion binds, as it does a large adsorbed molecule, far too high. The methods' agreement is therefore also counted without it. A value “on a cluster” is a hybrid's on the slab, corrected to the named method on a cluster that is cut from it, and so isn't independent of that hybrid's. A search with twice the effort and another seed led DFT to a highest saddle or a product over 0.1 eV lower in 8 of 28 repeated cases (by up to 1.19 eV), and to another sort of outcome in 3. On bare oxides alone, it found a lower one in 4 of 7. "}], "members": [{"member": "LaF₃(0001)", "note": "F* + SiF₂Cl₂ → Cl* + SiF₃Cl. The gas is bound as an adduct, by its Si to the surface's F. Its own record lists a doubt.", "r²SCAN+rVV10": -0.9, "HSE06-D3(BJ)": -0.93, "rev-vdW-DF2": -0.63, "RPBE": 0.42, "ωB97M-V": -0.92}, {"member": "LiF(100)", "note": "F* + SiF₂Cl₂ → Cl* + SiF₃Cl. Its own record lists a doubt.", "r²SCAN+rVV10": -0.45, "HSE06-D3(BJ)": -0.55, "rev-vdW-DF2": -0.28, "RPBE": 0.24, "ωB97M-V": -0.4}, {"member": "fluorinated monoclinic HfO₂(-111), with 18.3 F per nm²", "note": "F* + SiF₂Cl₂ → Cl* + SiF₃Cl. It's on the prepared surface, which can rebuild to a lower form. Its own record lists a doubt.", "r²SCAN+rVV10": -0.55, "HSE06-D3(BJ)": -0.59, "rev-vdW-DF2": -0.35, "RPBE": 0.49, "ωB97M-V": -0.58}, {"member": "fluorinated wurtzite ZnO(10-10), with 11.9 F per nm²", "note": "F* + SiF₂Cl₂ → Cl* + SiF₃Cl. It's on the prepared surface, which can rebuild to a lower form.", "r²SCAN+rVV10": -0.49, "HSE06-D3(BJ)": -0.47, "rev-vdW-DF2": -0.32, "RPBE": 0.33, "ωB97M-V": -0.47}, {"member": "α-AlF₃(01-12) with one added AlF₃ unit", "note": "F* + SiF₂Cl₂ → Cl* + SiF₃Cl. Its own record lists a doubt.", "r²SCAN+rVV10": -1.12, "HSE06-D3(BJ)": -1.0, "rev-vdW-DF2": -0.87, "RPBE": -0.08, "ωB97M-V": -1.08}, {"member": "α-cristobalite SiO₂(101) with 4.9 F per nm²", "note": "F* + SiF₂Cl₂ → Cl* + SiF₃Cl.", "r²SCAN+rVV10": -0.36, "CCSD(T) on a cluster": -0.35, "HSE06-D3(BJ)": -0.39, "rev-vdW-DF2": -0.28, "RPBE": 0.19, "ωB97M-V": -0.36}], "agreement": {"margin": 0.03, "all methods but RPBE and CCSD(T) on a cluster": {"on_each_member's_sign": {"agree": 6, "disagree": 0}, "on_each_pair's_order": {"agree": 12, "disagree": 1, "too_close_to_tell": 2}}, "all methods": {"on_each_member's_sign": {"agree": 1, "disagree": 5}, "on_each_pair's_order": {"agree": 6, "disagree": 9}}, "HSE06-D3(BJ) against r²SCAN+rVV10": {"on_each_member's_sign": {"agree": 6, "disagree": 0}, "on_each_pair's_order": {"agree": 14, "disagree": 1}, "mean_difference": -0.01, "mean_absolute_difference_as_percent_of_the_mean_size": 8.8, "mean_absolute_difference_in_changes_between_members_as_percent_of_their_mean_size": 24.6}, "rev-vdW-DF2 against r²SCAN+rVV10": {"on_each_member's_sign": {"agree": 6, "disagree": 0}, "on_each_pair's_order": {"agree": 13, "disagree": 0, "too_close_to_tell": 2}, "mean_difference": 0.19, "mean_absolute_difference_as_percent_of_the_mean_size": 29.5, "mean_absolute_difference_in_changes_between_members_as_percent_of_their_mean_size": 23.4}, "ωB97M-V against r²SCAN+rVV10": {"on_each_member's_sign": {"agree": 6, "disagree": 0}, "on_each_pair's_order": {"agree": 15, "disagree": 0}, "mean_difference": 0.01, "mean_absolute_difference_as_percent_of_the_mean_size": 4.1, "mean_absolute_difference_in_changes_between_members_as_percent_of_their_mean_size": 11.5}, "RPBE against r²SCAN+rVV10": {"on_each_member's_sign": {"agree": 1, "disagree": 5}, "on_each_pair's_order": {"agree": 6, "disagree": 9}, "mean_difference": 0.91, "mean_absolute_difference_as_percent_of_the_mean_size": 141.1, "mean_absolute_difference_in_changes_between_members_as_percent_of_their_mean_size": 98.3}}}, {"quantity": "the reaction energy, in eV", "methods_and_checks": [{"for": ["LaF₃(0001)", "LiF(100)", "fluorinated monoclinic HfO₂(-111), with 18.3 F per nm²", "fluorinated wurtzite ZnO(10-10), with 11.9 F per nm²", "α-AlF₃(01-12) with one added AlF₃ unit"], "about": "A model of a step in thermal atomic layer etching. Materials and reagents are varied systematically, so this pair needn't be a known or workable etch. A star marks what is bound to the surface. Each gas is the one written molecule, though some would condense or form dimers, as those of Al and Ga do strongly. Plane-wave PAW DFT on slabs in the DFT code, with no zero-point terms. A learned potential proposed the structures, r²SCAN+rVV10 converged them, and any other method is a single point on those. This sort missed our check against the temperatures at which chlorosilanes begin to exchange Cl for F on fluoride powders, which tests only an order. Over 14 cases, the path's highest point over the free reagent in r²SCAN+rVV10 put 16 of 22 like pairs (73%) in the measured order, where the mark was 75% and chance gives 50%. No other reagent or sort of surface was tested. Si(CH₃)₄, which doesn't react, lay above SiCl₄ on 5 of the 5 fluorides that have both values, where the mark was 5 of 6. No single step's measured barrier was found. RPBE has no dispersion term, so can put a state that dispersion binds, as it does a large adsorbed molecule, far too high. The methods' agreement is therefore also counted without it. A search with twice the effort and another seed led DFT to a highest saddle or a product over 0.1 eV lower in 8 of 28 repeated cases (by up to 1.19 eV), and to another sort of outcome in 3. On bare oxides alone, it found a lower one in 4 of 7. "}, {"for": ["α-cristobalite SiO₂(101) with 4.9 F per nm²"], "about": "A model of a step in thermal atomic layer etching. Materials and reagents are varied systematically, so this pair needn't be a known or workable etch. A star marks what is bound to the surface. Each gas is the one written molecule, though some would condense or form dimers, as those of Al and Ga do strongly. Plane-wave PAW DFT on slabs in the DFT code, with no zero-point terms. A learned potential proposed the structures, r²SCAN+rVV10 converged them, and any other method is a single point on those. This sort missed our check against the temperatures at which chlorosilanes begin to exchange Cl for F on fluoride powders, which tests only an order. Over 14 cases, the path's highest point over the free reagent in r²SCAN+rVV10 put 16 of 22 like pairs (73%) in the measured order, where the mark was 75% and chance gives 50%. No other reagent or sort of surface was tested. Si(CH₃)₄, which doesn't react, lay above SiCl₄ on 5 of the 5 fluorides that have both values, where the mark was 5 of 6. No single step's measured barrier was found. RPBE has no dispersion term, so can put a state that dispersion binds, as it does a large adsorbed molecule, far too high. The methods' agreement is therefore also counted without it. A value “on a cluster” is a hybrid's on the slab, corrected to the named method on a cluster that is cut from it, and so isn't independent of that hybrid's. A search with twice the effort and another seed led DFT to a highest saddle or a product over 0.1 eV lower in 8 of 28 repeated cases (by up to 1.19 eV), and to another sort of outcome in 3. On bare oxides alone, it found a lower one in 4 of 7. "}], "members": [{"member": "LaF₃(0001)", "note": "F* + SiF₂Cl₂ → Cl* + SiF₃Cl. Its own record lists a doubt.", "r²SCAN+rVV10": -0.71, "HSE06-D3(BJ)": -0.78, "rev-vdW-DF2": -0.61, "RPBE": -0.41, "ωB97M-V": -0.76}, {"member": "LiF(100)", "note": "F* + SiF₂Cl₂ → Cl* + SiF₃Cl. Its own record lists a doubt.", "r²SCAN+rVV10": -0.27, "HSE06-D3(BJ)": -0.38, "rev-vdW-DF2": -0.14, "RPBE": -0.02, "ωB97M-V": -0.29}, {"member": "fluorinated monoclinic HfO₂(-111), with 18.3 F per nm²", "note": "F* + SiF₂Cl₂ → Cl* + SiF₃Cl. It's on the prepared surface, which can rebuild to a lower form. The surface after is in the lowest form that was found with the ligand on that atom, and not the path's own. Its own record lists a doubt.", "r²SCAN+rVV10": -0.13, "rev-vdW-DF2": -0.09, "RPBE": 0.09, "HSE06-D3(BJ)": -0.2, "ωB97M-V": -0.16}, {"member": "fluorinated wurtzite ZnO(10-10), with 11.9 F per nm²", "note": "F* + SiF₂Cl₂ → Cl* + SiF₃Cl. It's on the prepared surface, which can rebuild to a lower form.", "r²SCAN+rVV10": -1.1, "HSE06-D3(BJ)": -1.12, "rev-vdW-DF2": -1.03, "RPBE": -0.89, "ωB97M-V": -1.07}, {"member": "α-AlF₃(01-12) with one added AlF₃ unit", "note": "F* + SiF₂Cl₂ → Cl* + SiF₃Cl. The surface after is in the lowest form that was found with the ligand on that atom, and not the path's own. Its own record lists a doubt.", "r²SCAN+rVV10": -0.24, "rev-vdW-DF2": -0.19, "RPBE": -0.17, "HSE06-D3(BJ)": -0.25, "ωB97M-V": -0.26}, {"member": "α-cristobalite SiO₂(101) with 4.9 F per nm²", "note": "F* + SiF₂Cl₂ → Cl* + SiF₃Cl.", "r²SCAN+rVV10": -0.02, "CCSD(T) on a cluster": -0.04, "HSE06-D3(BJ)": -0.06, "rev-vdW-DF2": -0.03, "RPBE": 0.05, "ωB97M-V": -0.04}], "agreement": {"margin": 0.03, "all methods but RPBE and CCSD(T) on a cluster": {"on_each_member's_sign": {"agree": 5, "disagree": 0, "too_close_to_tell": 1}, "on_each_pair's_order": {"agree": 14, "disagree": 1}}, "all methods": {"on_each_member's_sign": {"agree": 3, "disagree": 2, "too_close_to_tell": 1}, "on_each_pair's_order": {"agree": 13, "disagree": 2}}, "HSE06-D3(BJ) against r²SCAN+rVV10": {"on_each_member's_sign": {"agree": 5, "disagree": 0, "too_close_to_tell": 1}, "on_each_pair's_order": {"agree": 14, "disagree": 0, "too_close_to_tell": 1}, "mean_difference": -0.0533, "mean_absolute_difference_as_percent_of_the_mean_size": 13.0, "mean_absolute_difference_in_changes_between_members_as_percent_of_their_mean_size": 9.5}, "rev-vdW-DF2 against r²SCAN+rVV10": {"on_each_member's_sign": {"agree": 5, "disagree": 0, "too_close_to_tell": 1}, "on_each_pair's_order": {"agree": 14, "disagree": 0, "too_close_to_tell": 1}, "mean_difference": 0.0633, "mean_absolute_difference_as_percent_of_the_mean_size": 16.2, "mean_absolute_difference_in_changes_between_members_as_percent_of_their_mean_size": 12.6}, "ωB97M-V against r²SCAN+rVV10": {"on_each_member's_sign": {"agree": 5, "disagree": 0, "too_close_to_tell": 1}, "on_each_pair's_order": {"agree": 14, "disagree": 0, "too_close_to_tell": 1}, "mean_difference": -0.0183, "mean_absolute_difference_as_percent_of_the_mean_size": 6.9, "mean_absolute_difference_in_changes_between_members_as_percent_of_their_mean_size": 6.0}, "RPBE against r²SCAN+rVV10": {"on_each_member's_sign": {"agree": 3, "disagree": 1, "too_close_to_tell": 2}, "on_each_pair's_order": {"agree": 13, "disagree": 1, "too_close_to_tell": 1}, "mean_difference": 0.187, "mean_absolute_difference_as_percent_of_the_mean_size": 45.3, "mean_absolute_difference_in_changes_between_members_as_percent_of_their_mean_size": 23.7}}}]}